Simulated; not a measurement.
{"material": "amorphous SiO₂/largely crystalline HfO₂ with an oxide layer of 50% Ce and 50% Sn", "family": "dipole layers between amorphous silica and largely crystalline hafnia", "design": {"dopant": "Sn", "codopant": "Ce", "share": 50}, "added_cations_1e14_per_cm2": {"Ce": 3.63, "Sn": 3.63}, "method": "Learned potentials made this structure. NEP89 quenched the two films, and PET-MAD relaxed them, and then, with every mass set to 25 u, melted the middle of the stack at 5000 K, held it at 3200 K for 4.5 ps, cooled it to 1400 K in 9 ps and then to 100 K, and relaxed it. r²SCAN at 500 eV (PAW, Γ point, dipole correction) then relaxed it for up to 12 steps, towards 0.12 eV/Å. Atoms tagged 0 stayed where the potentials put them, and those tagged 2 moved as one body. The undoped stacks' and crystalline oxides' values were calculated beforehand in the DFT code, with the same PAW files. A threshold shift is the vacuum step of a blank, which is the same stack with a layer of HfO₂, less this stack's.", "check_against_measurements": "This method missed its check: for six elements, differences between mean shifts were 0.32 V off, where 0.25 was allowed and predicting no change gives 0.44. That supports a large change's direction, and not its size. The other quantities are unchecked. No measured shift was compared for Ce. No measured shift was compared for Sn.", "limits": "There is no silicon channel, gate metal or fixed charge, and the layer was put at the interface by hand. The potentials have no explicit long-range electrostatics. PET-MAD's energies favour large dipoles more than r²SCAN's do, so it probably exaggerates differences between layers. The slab's free faces can set its gap. The melt's height is fixed by an assumed volume for each oxide, which the added thickness mostly repeats.", "note": "This is one small glass. Its step scatters from glass to glass by 0.6 to 1.2 V, depending on the layer, so only the mean of many is a prediction. A state's shares are as the DFT code divides it among the atoms, and another division would give other shares.", "zero_of_the_shifts": "The blank only adds HfO₂ to HfO₂, which should shift nothing, yet its vacuum step lies 0.26 ± 0.05 V from that of the stack with no layer, for an unknown cause. So the zero of these shifts is unsure by about that much, and those from the blank were mostly more negative than the measured ones.", "threshold_shift_of_all_cells_V": {"mean": -0.331, "standard_error": 0.055, "cells": 119, "mean_from_the_stack_with_no_layer": -0.073}, "r2SCAN": {"vacuum_step_hafnia_less_silica_eV": -1.248, "slab_gap_eV": 1.327, "highest_filled_state_shares": {"O": 0.95, "Si": 0.0, "Hf": 0.04, "Ce": 0.01, "Sn": 0.0}, "lowest_empty_state_shares": {"O": 0.03, "Si": 0.0, "Hf": 0.0, "Ce": 0.97, "Sn": 0.0}, "threshold_shift_V": -0.374, "largest_force_left_eV_per_angstrom": 0.317, "dopants": {"Ce": {"effective_coordination_number": 4.72, "oxygen_bond_angstrom": 2.224, "share_of_its_oxygens_on_Si": 0.28, "share_of_its_oxygens_on_Hf": 0.56}, "Sn": {"effective_coordination_number": 4.72, "oxygen_bond_angstrom": 2.032, "share_of_its_oxygens_on_Si": 0.41, "share_of_its_oxygens_on_Hf": 0.47}}, "Si_O_Si_bridges": 42, "oxygens_on_one_Si": 12, "O_O_bonds": 0}, "structure_from_the_learned_potentials": {"cell_angstrom": [10.5, 10.5, 29.0], "elements": "O Si O Si O O O Si Si Si Si O O O O O O O Si O O O O O O O O Si Si O O O Si Si Si Si O O O O O Si O Si Si O O Si O O O Si Si Si O O Si O O O O O O O O O O Si Si O O Si O O O O Hf O Hf O Hf O O O O O O O Hf O O O O Hf O Hf Hf Hf Hf Hf O O O O O O O O Hf Hf O O O O O O O O Hf Hf O O Hf O Hf O O Hf O Hf O Hf O O Hf O Hf O Hf Hf O Hf O O O Ce Ce O O O O Sn O O O Sn O O O O O O Sn O Ce Sn O Ce", "tags": "111000110111011110001100110111010010110011110001111000000001000001000001122112111111121221121221221122221211112111222112122222222112112122121122111111111111111111111111", "positions_angstrom": [[0.433, 5.281, 11.731], [5.877, 6.197, 15.04], [6.999, 2.567, 9.785], [8.991, 2.382, 6.164], [5.299, 9.043, 7.064], [9.316, 6.219, 5.078], [0.475, 0.499, 11.324], [9.668, 10.275, 10.679], [4.609, 7.704, 7.646], [1.92, 5.398, 10.991], [7.605, 0.086, 12.843], [2.722, 1.368, 10.546], [9.418, 9.768, 7.426], [8.827, 9.884, 12.006], [6.922, 5.64, 9.467], [2.912, 4.823, 12.129], [4.348, 5.141, 9.399], [3.86, 3.095, 7.952], [1.38, 1.75, 6.523], [6.755, 5.609, 5.071], [6.328, 6.026, 16.552], [4.915, 7.628, 9.22], [10.026, 8.776, 5.077], [5.055, 3.831, 5.812], [7.368, 1.488, 12.076], [8.876, 0.784, 9.674], [8.08, 2.36, 7.518], [5.454, 6.217, 9.886], [9.366, 5.283, 11.25], [2.759, 9.6, 11.897], [10.437, 7.407, 7.276], [9.962, 8.922, 9.78], [5.292, 5.45, 5.744], [2.692, 6.386, 6.095], [2.487, 0.525, 9.148], [8.342, 5.941, 8.704], [5.539, 6.59, 11.457], [9.534, 5.423, 9.624], [0.071, 2.704, 6.437], [8.96, 0.892, 5.46], [1.963, 4.467, 9.632], [2.039, 0.571, 11.808], [8.537, 3.912, 11.57], [1.888, 8.517, 10.976], [9.948, 10.167, 5.928], [8.339, 5.241, 7.263], [8.464, 3.611, 5.245], [7.658, 1.46, 8.812], [2.29, 6.974, 10.565], [0.718, 8.228, 12.087], [5.25, 0.912, 18.438], [4.161, 2.634, 6.43], [5.199, 0.071, 7.578], [8.218, 5.172, 5.644], [0.951, 0.298, 5.925], [2.693, 2.35, 5.758], [10.4, 7.28, 5.645], [2.547, 5.174, 7.188], [3.906, 0.121, 8.557], [1.895, 9.512, 9.571], [8.208, 7.57, 8.545], [5.4, 6.366, 7.111], [3.919, 6.022, 5.061], [6.625, 0.3, 8.286], [1.715, 1.569, 8.087], [4.95, 4.829, 14.72], [4.995, 1.237, 6.452], [9.597, 8.398, 8.276], [3.162, 4.442, 8.516], [3.12, 7.67, 6.989], [1.366, 6.71, 5.244], [7.218, 2.936, 11.354], [7.124, 6.303, 14.033], [1.758, 9.723, 23.935], [1.759, 6.225, 23.939], [6.723, 9.888, 16.504], [3.811, 4.461, 19.838], [1.756, 2.722, 23.935], [6.574, 6.196, 18.531], [0.003, 6.323, 20.031], [3.865, 0.947, 19.839], [2.454, 0.985, 18.239], [0.039, 2.704, 20.315], [8.02, 6.233, 20.042], [5.76, 2.627, 16.534], [4.163, 4.475, 21.925], [2.282, 1.398, 13.176], [9.413, 4.481, 21.924], [2.909, 7.974, 23.51], [10.428, 0.994, 18.315], [0.054, 9.717, 20.302], [9.416, 7.973, 21.926], [0.674, 0.434, 15.755], [2.905, 0.973, 23.508], [6.684, 0.976, 22.122], [9.14, 7.982, 19.743], [0.323, 9.723, 22.406], [5.574, 6.225, 22.41], [3.828, 7.968, 19.758], [9.07, 1.0, 19.843], [9.41, 0.98, 21.923], [1.438, 4.475, 22.121], [9.449, 9.727, 23.874], [9.447, 2.728, 23.875], [7.66, 4.44, 18.335], [9.451, 6.225, 23.881], [3.007, 2.898, 15.344], [5.889, 3.66, 11.895], [1.24, 9.831, 18.663], [9.145, 4.512, 19.775], [6.688, 4.476, 22.119], [4.986, 7.535, 14.846], [0.003, 4.246, 18.243], [7.78, 1.012, 18.18], [4.159, 0.974, 21.925], [7.01, 6.224, 23.938], [4.2, 9.726, 23.883], [2.712, 2.72, 20.142], [3.702, 8.103, 16.224], [8.155, 0.975, 23.507], [5.257, 9.637, 20.281], [4.2, 6.222, 23.878], [8.159, 7.974, 23.509], [1.443, 7.974, 22.119], [2.906, 4.472, 23.509], [7.007, 2.727, 23.936], [6.69, 7.973, 22.121], [5.57, 2.726, 22.409], [7.009, 9.724, 23.936], [6.535, 2.685, 18.578], [2.754, 6.186, 19.684], [5.571, 9.724, 22.41], [2.417, 8.264, 17.991], [5.006, 8.143, 18.106], [0.32, 2.725, 22.406], [5.123, 4.434, 18.287], [8.157, 4.475, 23.509], [1.434, 0.974, 22.118], [1.249, 2.639, 18.698], [0.322, 6.226, 22.409], [5.28, 2.752, 20.249], [6.509, 9.725, 18.585], [4.165, 7.98, 21.928], [4.197, 2.724, 23.878], [10.207, 8.584, 17.993], [0.529, 7.427, 14.103], [4.153, 3.33, 13.056], [2.62, 4.024, 17.968], [8.001, 9.755, 20.04], [8.706, 6.634, 11.862], [7.616, 7.964, 18.302], [2.451, 0.971, 15.165], [7.758, 0.515, 14.422], [5.259, 6.26, 20.19], [8.017, 2.715, 20.079], [5.839, 0.86, 15.512], [5.064, 1.656, 13.871], [2.73, 9.701, 20.088], [9.424, 8.655, 14.887], [6.536, 9.328, 12.753], [3.326, 6.117, 16.613], [0.506, 6.241, 15.879], [4.146, 4.158, 16.496], [3.982, 10.346, 15.774], [9.164, 10.091, 16.224], [6.99, 7.428, 12.461], [2.136, 8.389, 15.011], [1.268, 6.126, 17.816]]}, "structure_after_r2SCAN": {"cell_angstrom": [10.5, 10.5, 29.0], "elements": "O Si O Si O O O Si Si Si Si O O O O O O O Si O O O O O O O O Si Si O O O Si Si Si Si O O O O O Si O Si Si O O Si O O O Si Si Si O O Si O O O O O O O O O O Si Si O O Si O O O O Hf O Hf O Hf O O O O O O O Hf O O O O Hf O Hf Hf Hf Hf Hf O O O O O O O O Hf Hf O O O O O O O O Hf Hf O O Hf O Hf O O Hf O Hf O Hf O O Hf O Hf O Hf Hf O Hf O O O Ce Ce O O O O Sn O O O Sn O O O O O O Sn O Ce Sn O Ce", "tags": "111000110111011110001100110111010010110011110001111000000001000001000001122112111111121221121221221122221211112111222112122222222112112122121122111111111111111111111111", "positions_angstrom": [[0.365, 5.197, 11.714], [5.479, 5.882, 14.642], [6.901, 2.564, 9.74], [8.991, 2.382, 6.164], [5.299, 9.043, 7.064], [9.316, 6.219, 5.078], [0.39, 0.428, 11.269], [9.575, 10.26, 10.633], [4.609, 7.704, 7.646], [1.853, 5.31, 10.931], [7.431, 0.035, 12.718], [2.671, 1.247, 10.619], [9.418, 9.768, 7.426], [8.682, 9.855, 11.912], [6.915, 5.629, 9.447], [2.819, 4.726, 12.066], [4.324, 5.151, 9.421], [3.86, 3.095, 7.952], [1.38, 1.75, 6.523], [6.755, 5.609, 5.071], [5.696, 5.776, 16.213], [4.894, 7.621, 9.22], [10.026, 8.776, 5.077], [5.055, 3.831, 5.812], [7.279, 1.474, 12.027], [8.843, 0.818, 9.649], [8.08, 2.36, 7.518], [5.46, 6.225, 9.906], [9.284, 5.195, 11.227], [2.661, 9.427, 11.837], [10.437, 7.407, 7.276], [9.928, 8.931, 9.752], [5.292, 5.45, 5.744], [2.692, 6.386, 6.095], [2.471, 0.494, 9.141], [8.342, 5.941, 8.704], [5.61, 6.629, 11.45], [9.52, 5.399, 9.626], [0.071, 2.704, 6.437], [8.96, 0.892, 5.46], [1.923, 4.372, 9.588], [1.916, 0.379, 11.828], [8.438, 3.849, 11.532], [1.818, 8.425, 10.838], [9.948, 10.167, 5.928], [8.339, 5.241, 7.263], [8.464, 3.611, 5.245], [7.626, 1.476, 8.795], [2.206, 6.872, 10.48], [0.535, 8.166, 11.823], [4.718, 0.7, 17.942], [4.161, 2.634, 6.43], [5.199, 0.071, 7.578], [8.218, 5.172, 5.644], [0.951, 0.298, 5.925], [2.693, 2.35, 5.758], [10.4, 7.28, 5.645], [2.547, 5.174, 7.188], [3.906, 0.121, 8.557], [1.868, 9.461, 9.476], [8.208, 7.57, 8.545], [5.4, 6.366, 7.111], [3.919, 6.022, 5.061], [6.625, 0.3, 8.286], [1.715, 1.569, 8.087], [4.555, 4.539, 14.326], [4.995, 1.237, 6.452], [9.597, 8.398, 8.276], [3.162, 4.442, 8.516], [3.12, 7.67, 6.989], [1.366, 6.71, 5.244], [7.087, 2.914, 11.313], [6.888, 5.926, 13.875], [1.167, 9.543, 23.462], [1.168, 6.045, 23.467], [6.204, 9.545, 16.075], [3.228, 4.295, 19.392], [1.165, 2.542, 23.463], [6.024, 6.052, 18.142], [-0.546, 6.129, 19.604], [3.332, 0.802, 19.346], [1.96, 0.923, 17.483], [-0.522, 2.554, 19.85], [7.464, 6.082, 19.618], [5.393, 2.446, 16.122], [3.572, 4.295, 21.453], [1.994, 1.101, 13.248], [8.822, 4.301, 21.452], [2.318, 7.794, 23.038], [9.917, 0.872, 17.876], [-0.484, 9.529, 19.752], [8.825, 7.793, 21.453], [0.363, -0.316, 15.731], [2.314, 0.793, 23.035], [6.093, 0.796, 21.65], [8.634, 7.788, 19.308], [-0.268, 9.543, 21.933], [4.983, 6.045, 21.937], [3.247, 7.818, 19.283], [8.55, 0.784, 19.377], [8.819, 0.8, 21.45], [0.847, 4.295, 21.648], [8.858, 9.547, 23.401], [8.856, 2.547, 23.403], [7.105, 4.276, 17.927], [8.86, 6.045, 23.409], [2.667, 2.636, 15.084], [5.739, 3.594, 11.837], [0.695, 9.667, 17.988], [8.593, 4.335, 19.324], [6.097, 4.296, 21.647], [4.676, 7.268, 14.365], [-0.552, 4.099, 17.788], [7.236, 0.744, 17.753], [3.568, 0.794, 21.453], [6.419, 6.044, 23.466], [3.609, 9.546, 23.411], [2.142, 2.501, 19.638], [3.346, 7.866, 15.72], [7.564, 0.795, 23.035], [4.671, 9.469, 19.82], [3.609, 6.042, 23.406], [7.568, 7.794, 23.037], [0.852, 7.794, 21.647], [2.315, 4.292, 23.037], [6.416, 2.547, 23.464], [6.099, 7.793, 21.649], [4.979, 2.546, 21.937], [6.418, 9.543, 23.463], [6.025, 2.498, 18.15], [2.199, 6.036, 19.227], [4.98, 9.544, 21.938], [1.965, 8.081, 17.468], [4.549, 7.88, 17.724], [-0.271, 2.545, 21.934], [4.579, 4.202, 17.899], [7.566, 4.295, 23.036], [0.843, 0.794, 21.646], [0.663, 2.517, 18.221], [-0.269, 6.046, 21.937], [4.713, 2.538, 19.788], [5.976, 9.516, 18.198], [3.574, 7.8, 21.456], [3.606, 2.544, 23.405], [9.727, 8.266, 17.513], [0.147, 7.165, 13.646], [3.891, 2.97, 12.739], [2.051, 3.924, 17.552], [7.447, 9.534, 19.626], [8.698, 6.534, 11.934], [7.171, 7.795, 17.793], [2.005, 0.738, 15.302], [7.574, 0.383, 14.322], [4.679, 6.064, 19.752], [7.483, 2.504, 19.613], [5.421, 0.658, 15.233], [4.889, 1.3, 13.462], [2.16, 9.623, 19.451], [8.6, 8.202, 14.227], [6.365, 9.29, 12.613], [2.835, 5.915, 16.135], [-0.046, 6.043, 15.447], [3.662, 4.045, 16.104], [3.614, 10.071, 15.452], [8.511, 9.454, 15.826], [6.998, 7.411, 12.62], [1.803, 8.029, 14.534], [0.76, 5.98, 17.352]]}, "run_times": ["melt and quench of 2 cells with the learned potential PET-MAD, 64 runs (168 atoms): 2,200 to 5,643 s each on 4 vCPUs (AMD EPYC, Intel Xeon).", "r²SCAN relaxation, 127 runs (168 atoms): 482 to 7,716 s each on 16 vCPUs (AMD EPYC, Intel Xeon).", "HSE06 single point, 4 runs (168 atoms): 494 to 1,278 s each on 16 vCPUs (AMD EPYC, Intel Xeon)."]}